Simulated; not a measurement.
{"formula": "BaPd2PtAs2", "space_group": "I4/mmm", "property": "relaxed structure and formation energy", "method": {"name": "r²SCAN", "program": "our DFT code", "known_error": "On compounds other than oxides and halides in our tests, it missed measured formation enthalpies by 0.06 eV per atom and volumes by 1.6% on average. Its competing phases and elements may have used any of our builds. Put on one zero, their energies agreed within 0.13 meV per atom in nine of ten, but about one magnetic run in fifty ended in another state."}, "notes": ["A learned potential took the relaxation's first steps, and DFT finished it. No distortion of lower symmetry was looked for, except any that an order of spins or orbitals brings, so the crystal may be unstable against one.", "The values with spin–orbit coupling rest on a further run, with no atom moved. All the others leave it out. In our tests on six compounds, our DFT code and VASP differed by 0.01 eV per atom on average in the coupling's effect on the formation energy.", "The hull is built from a list of measured and predicted phases of these elements, in the same method. Most of those were relaxed by a learned potential and then loosely by DFT, which in a few left the potential's cell as it was.", "In our tests the cohesive energies of 22 transition metals missed by 0.4 eV per atom on average, and a compound carries its elements' errors in proportion.", "The states at the Fermi level are averaged over about 0.1 eV.", "Our list of phases has no other structure of this formula, so none was compared."], "structure": {"cell": {"a": 4.622, "c": 13.083}, "sites": [["Ba", "2a", 0, 0, 0], ["Pd", "4d", 0, 0.5, 0.25], ["Pt", "2b", 0, 0, 0.5], ["As", "4e", 0, 0, 0.3203]], "relaxed_in": "r²SCAN", "before_relaxation": {"source": "a calculated one from the Alexandria database", "space_group": "I4/mmm", "cell": {"a": 4.686, "c": 13.108}, "sites": [["Ba", "2a", 0, 0, 0], ["Pd", "4d", 0, 0.5, 0.25], ["Pt", "2b", 0, 0, 0.5], ["As", "4e", 0, 0, 0.3186]]}}, "values": {"formation_energy_eV_per_atom": -0.712, "energy_above_hull_meV_per_atom": 84, "cohesive_energy_eV_per_atom": 4.32, "band_gap_eV": 0.0, "states_at_fermi_level_per_eV_per_atom": 0.41, "unenhanced_sommerfeld_coefficient_mJ_per_K2_per_mol_of_atoms": 0.97, "density_g_per_cm3": 8.26, "volume_Å3_per_atom": 23.29, "magnetic_order": "none", "formation_energy_with_spin_orbit_eV_per_atom": -0.694, "band_gap_with_spin_orbit_eV": 0.0, "states_at_fermi_level_with_spin_orbit_per_eV_per_atom": 0.42, "dimensions_of_bonding": 3, "is_polar": false, "nearest_neighbours_Å": {"Pt–As": 2.35, "Pd–As": 2.49, "Ba–Pt": 3.27}, "neighbours": {"Ba": "4 Pt at 3.27 Å and 8 Pd at 4.00 Å", "Pd": "4 As at 2.49 Å, 4 Pd at 3.27 Å, 4 Ba at 4.00 Å and 4 Pt at 4.00 Å", "Pt": "2 As at 2.35 Å (180° apart) and 4 Ba at 3.27 Å", "As": "1 Pt at 2.35 Å and 4 Pd at 2.49 Å [AsPtPd₄ square pyramid]"}, "lowest_mixture_of_other_formulas": [{"formula": "BaPd5As3", "space_group": "Cmcm", "share_of_atoms": 0.6, "formation_energy_eV_per_atom": -0.675, "structure_is_from": "Alexandria"}, {"formula": "BaPtAs", "space_group": "P2_13", "share_of_atoms": 0.233, "formation_energy_eV_per_atom": -1.157, "structure_is_from": "the Materials Project"}, {"formula": "BaPt4As6", "space_group": "C2/c", "share_of_atoms": 0.089, "formation_energy_eV_per_atom": -0.776, "structure_is_from": "the Materials Project"}, {"formula": "Ba2Pt8As", "space_group": "Amm2", "share_of_atoms": 0.078, "formation_energy_eV_per_atom": -0.677, "structure_is_by_analogy": true}], "energy_above_that_mixture_meV_per_atom": 84}, "notes_on_the_results": {"notes": ["Through its 4 As, Pd shares edges with 4 Pd, and corners with 4 Pd (Pd–As–Pd 137°). That count leaves out Ba and Pt.", "The formation energy is relative to bcc Ba, fcc Pd (ferromagnetic in r²SCAN, unlike the real metal; the moments lower that metal by about 10 meV per Pd atom), fcc Pt and black As (not its usual form).", "No lower state came from starting with parallel or opposed spins."]}, "run_times": {"relaxation_and_ground_state": ["The learned potential PET-MAD, first guess at the structure, which DFT may not use (6 atoms): 15 s on 4 vCPUs (AMD EPYC).", "Our DFT code, r²SCAN single point, 12 runs: from 5 s (6 atoms, 243 k-points, light settings) to 39 s (12 atoms, 128 k-points, spin-polarised, light settings) on 4 vCPUs (AMD EPYC), summing to 3.1 min.", "Our DFT code, r²SCAN relaxation (6 atoms, 256 k-points, 7 steps): 14 s on 4 vCPUs (AMD EPYC).", "Our DFT code, r²SCAN relaxation (6 atoms, 800 k-points, 5 steps): 14 s on 16 vCPUs (AMD EPYC).", "Our DFT code, r²SCAN single point with band energies (6 atoms, 288 k-points, bands at 153 k-points): 12 s on 4 vCPUs (AMD EPYC).", "Our DFT code, r²SCAN single point with density of states (6 atoms, 147 k-points, 1,176-point k-mesh for the density of states): 16 s on 4 vCPUs (AMD EPYC).", "Our DFT code, r²SCAN+SOC single point with density of states (6 atoms, 147 k-points, 1,176-point k-mesh for the density of states): 18 s on 16 vCPUs (AMD EPYC).", "Together these used 25 vCPU-minutes."]}}